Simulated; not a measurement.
{"formula": "Os2Ge3", "space_group": "Pbcn", "property": "spin–orbit splittings at the band edges", "method": {"name": "r²SCAN with spin–orbit coupling", "program": "dft", "known_error": "In our tests on 11 semiconductors with no atom heavier than tellurium, r²SCAN's split-off energies were typically 5% under the measured ones (in Carrier and Wei, arXiv:cond-mat/0403409), while its gaps are usually too narrow, and its spin splittings have had only one test against measurement (Sakano et al., arXiv:1205.3005)."}, "notes": ["The bands, and so the gap, were made self-consistent with spin–orbit coupling, with no atom moved.", "The crystal has an inversion, which with time reversal keeps every level twofold, so no band's spins are split.", "Coordinates of k are in the reciprocal axes of the conventional cell.", "The remaining notes are on the crystal's structure and ground state.", "In an intermetallic compound, boride, carbide or silicide of a transition metal, the gap in r²SCAN can be too wide as well as too narrow.", "With spin–orbit coupling a gap in r²SCAN is usually too narrow, so it needn't be nearer the real one than the gap without."], "caution": "The crystal's structure or ground state is in some doubt; see the notes after the results.", "structure": {"cell": {"a": 11.534, "b": 9.259, "c": 5.772}, "sites": [["Os", "4c", 0, 0.039, 0.25], ["Os", "4c", 0, 0.5755, 0.25], ["Os", "8d", 0.2452, 0.1869, 0.2415], ["Ge", "8d", 0.0737, 0.2119, 0.9563], ["Ge", "8d", 0.1318, 0.3953, 0.4012], ["Ge", "8d", 0.1787, 0.0655, 0.5913]], "relaxed_in": "r²SCAN", "starting_structure": "a calculated one from the Materials Project"}, "values": {"r²SCAN_gap_without_the_coupling_eV": 0.9, "r²SCAN_gap_with_the_coupling_eV": 0.78, "valence_top_at": "near k = (0, 0, 0.44)", "conduction_bottom_at": "Γ", "valence_spin_splitting_meV": 0, "valence_spin_splitting_coefficient_α_eV_Å": 0, "conduction_spin_splitting_meV": 0, "conduction_spin_splitting_coefficient_α_eV_Å": 0}, "ground_state": {"method": "r²SCAN", "program": "dft", "energy_above_hull_meV_per_atom": 0, "magnetic_order": "none"}, "notes_on_the_results": {"notes": ["Without the coupling, neither edge is a threefold level that lies clear of the other bands, so no split-off energy is given.", "The remaining notes are on the crystal's structure and ground state.", "The ground state's band edges weren't searched for again with spin–orbit coupling, so its gap with that may be too wide."]}, "run_times": {"this_property": ["r²SCAN+SOC single point with band energies (40 atoms, 45 k-points, with a search for the band edges over many further k-points): 1.9 min on 16 vCPUs (AMD EPYC)."]}}